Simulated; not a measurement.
{"formula": "CsTlV2O6", "space_group": "C2/c", "property": "spin–orbit splittings at the band edges", "method": {"name": "r²SCAN with spin–orbit coupling", "program": "dft", "known_error": "In our tests on 11 semiconductors with no atom heavier than tellurium, r²SCAN's split-off energies were typically 5% under the measured ones (in Carrier and Wei, arXiv:cond-mat/0403409), while its gaps are usually too narrow, and its spin splittings have had only one test against measurement (Sakano et al., arXiv:1205.3005)."}, "notes": ["The bands, and so the gap, were made self-consistent with spin–orbit coupling, with no atom moved.", "The crystal has an inversion, which with time reversal keeps every level twofold, so no band's spins are split.", "Coordinates of k are in the reciprocal axes of the conventional cell.", "The remaining notes are on the crystal's structure and ground state.", "In a chromate or an alkali metal's vanadate, the gap in r²SCAN can be too wide, as four were by 15 to 23% in our tests."], "values": {"r²SCAN_gap_without_the_coupling_eV": 3.01, "r²SCAN_gap_with_the_coupling_eV": 2.98, "valence_top_at": "near k = (0.17, 0, 0.44)", "conduction_bottom_at": "zone-boundary point k = (0, 1, 0)", "valence_spin_splitting_meV": 0, "valence_spin_splitting_coefficient_α_eV_Å": 0, "conduction_spin_splitting_meV": 0, "conduction_spin_splitting_coefficient_α_eV_Å": 0}, "structure": {"cell": {"a": 11.178, "b": 11.945, "c": 5.754, "beta": 94.73}, "sites": [["Cs", "4e", 0, 0.1883, 0.25], ["Tl", "4e", 0, 0.6023, 0.25], ["V", "8f", 0.217, 0.0769, 0.7759], ["O", "8f", 0.1351, 0.4133, 0.2006], ["O", "8f", 0.1557, 0.2009, 0.7524], ["O", "8f", 0.1659, 0.0055, 0.0249]], "relaxed_in": "r²SCAN", "starting_structure": "a calculated one from the Alexandria database"}, "ground_state": {"method": "r²SCAN", "program": "dft", "energy_above_hull_meV_per_atom": 6, "magnetic_order": "none"}, "notes_on_the_results": {"notes": ["Without the coupling, neither edge is a threefold level that lies clear of the other bands, so no split-off energy is given."]}, "run_times": {"this_property": ["r²SCAN+SOC single point with band energies (20 atoms, 24 k-points, with a search for the band edges): 12 min on 16 vCPUs (Intel Xeon)."]}}